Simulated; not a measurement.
{"formula": "Ce2NbWN6", "space_group": "P2_1/c", "property": "optical response and colour of a metal", "method": {"name": "r²SCAN", "program": "dft", "known_error": "In our tests on 21 metals, its reflectance near 633 nm missed the measured one by 4 percentage points in the median, but by 19 to 28 in copper, TiN and AuAl₂, and in an earlier test by 38 in VN."}, "notes": ["The spectrum is that of independent particles, without local fields or spin–orbit coupling. The free electrons' damping isn't calculated, but taken as 0.1 eV. The transitions between bands are smeared by 0.1 eV, and their lifetimes, which would smooth peaks and dips, are left out.", "A reflectance is a flat surface's at normal incidence, and the colour is that of its mirror reflection in daylight. They and ε are means over polarisations. The film is free-standing and has that mean ε, and the sunlight is AM1.5G. The sphere is far smaller than the wavelength, and a value for a range is a mean over photon energy.", "Correlation, which makes the electrons of a narrow f band heavier, is left out, so the real plasma energies are probably lower. r²SCAN misplaces the f levels of Ce, so the transitions from or to them are unreliable.", "The lowest plasmon is taken as the first energy at which ε₁ rises through zero with an ε₂ under 2, or under 5 if that zero is sharp. The strongest peak of energy loss can lie far higher. Over 8 eV ε₁ often grazes zero, so the plasmon can be many eV wide, and another zero could have counted. Its energy hasn't been tested against measurement.", "The remaining notes are on the crystal's structure and ground state.", "r²SCAN leaves the 4f electron of trivalent Ce at the Fermi level, which can make an insulator a metal. A partly filled 4f shell has several states in r²SCAN, and a calculation can end in one that is up to 0.1 eV per atom above the lowest."], "values": {"unscreened_plasma_energy_of_free_electrons_eV": 2.23, "least_unscreened_plasma_energy_over_polarisations_eV": 2.08, "polarisation_of_plasmon_and_onset": "none, as they are those of the mean ε", "lowest_plasmon_eV": 13.94, "interband_onset_eV": null, "reflectance_percent": {"450 nm": 38, "550 nm": 43, "633 nm": 44, "650 nm": 44}, "permittivity_at_633_nm": {"ε1": 9.6, "ε2": 16}, "interband_ε2": {"0.5 eV": 23, "0.75 eV": 14, "1 eV": 8.8, "1.25 eV": 11, "1.5 eV": 8.6, "2 eV": 15, "3 eV": 9.6, "5 eV": 8.3}, "colour_CIELAB": {"L*": 71, "a*": -1, "b*": 6, "C*": 6}, "sunlight_absorbed_by_an_opaque_piece_percent": 59, "daylight_through_a_10_nm_film_percent": 30, "width_of_hyperbolic_range_eV": 0.0, "absorption_of_a_small_sphere_in_water_um2_per_um3": {"400 to 700 nm": 14, "700 to 1350 nm": 4.5}, "mean_interband_ε2_from_800_to_2500_nm": 12}, "structure": {"cell": {"a": 5.552, "b": 5.66, "c": 9.655, "beta": 125.05}, "sites": [["Ce", "4e", 0.2555, 0.0499, 0.7497], ["Nb", "2a", 0, 0, 0], ["W", "2d", 0.5, 0, 0.5], ["N", "4e", 0.1648, 0.0239, 0.2537], ["N", "4e", 0.2486, 0.6949, 0.046], ["N", "4e", 0.3526, 0.2027, 0.0468]], "relaxed_in": "r²SCAN", "starting_structure": "a calculated one from the Alexandria database"}, "ground_state": {"method": "r²SCAN", "program": "dft", "energy_above_hull_meV_per_atom": 26, "magnetic_order": "none"}, "notes_on_the_results": {"notes": ["The free electrons' plasma energy is 2.23 eV (2.3 at 16° from c, 2.3 along b and 2.1 at 19° from a). The mean ε₁ first rises through zero at 0.66 eV, but with an ε₂ of 19 that is too damped to count as a plasmon. The lowest zero that is sharp, or has little loss, is the plasmon at 13.94 eV.", "Up to 8 eV, the mean ε₂ of the transitions between bands has local peaks of 15 at 1.9 eV and 12 at 4.4 eV. It is already over 1 at 0.3 eV, the lowest energy that is looked at, so no onset is given. A clear window, in which it stays under 1 just above the plasmon, is looked for only where the plasmon lies under 5 eV.", "At 633 nm, depending on the polarisation, the reflectance runs from 42 to 47%, a contrast of 4 points by the unrounded values.", "The absorption of a small sphere of it in water has no strong, clear peak between 0.5 and 5 eV, but rises to 54 μm² per μm³ by 5 eV. The sphere's plasmon needs ε₁ near −3.5 and a small ε₂.", "From 4.73 eV to 5.41 eV, ε₁ is negative for one polarisation and positive for another, and that is the widest of several such stretches. But to count as hyperbolic it has to be larger in size than ε₂ in both, and no such range is 0.05 eV wide. Within that stretch it comes nearest at 5.04 eV, where ε is −0.53 + 7.8i along b and 1.1 + 8.2i at 7° from a."]}, "run_times": {"this_property": ["r²SCAN single point with independent-particle optics (20 atoms, 240 k-points, 120-point k-mesh for the optics, 231 bands, k·p interpolation between the k-points): 2.5 min on 16 vCPUs (Intel Xeon)."]}}